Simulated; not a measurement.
{"film": "amorphous In–Ga–Zn oxide (In:Ga:Zn = 1:3:6)", "defect": "an oxygen vacancy", "method": "Plane-wave PAW DFT in VASP 6.6.1, with the potentials In_d, Ga_d_GW, Zn, O and H, at 450 eV, in a periodic amorphous cell of about 72 metal atoms, made self-consistent at the one k-point (¼, ¼, ¼). Each run begins with a rough one in PBEsol, which in a charged cell gives a BRMIX warning, as it starts from neutral atoms. Every run is a single point at a structure that r²SCAN relaxed in our DFT code, in a cell that a learned potential had quenched. A defect's structure is a minimum from a search about one site. It needn't be the lowest there, nor its charge the stable one. The cell has one defect for about 100 O, and a uniform background cancels any charge. Its O are matched to the perfect film's by the least movement, which also names any vacant site, and a distance from the defect is from the nearest of that site and its H. r²SCAN and LAK are meta-GGAs, and HSE06 is a screened hybrid. A shift is a core electron's binding energy, as XPS sees it, less its element's mean in the perfect cell. An initial-state shift has no hole, and is that of the depth of r²SCAN's 1s level, for the metals too. A shift with the hole comes from the cost in total energy of taking an electron from one atom's O 1s, In 3d, Ga 2p or Zn 2p shell and out of the cell, while the valence electrons relax, without spin, and the atoms and the other core electrons are held. That cost less the 1s level's depth is set against its mean over eight O, or two atoms of that metal, drawn at random from the perfect cell, and the difference is added to the initial-state shift. A defect's cell is aligned with the perfect one on the levels of the half of the atoms that lie furthest from the defect. The atoms described are any hydroxyl's O, the nearest metal to any H on metal and, where electrons are trapped, the nearby metal or pair of metals whose spheres gain most s electrons in r²SCAN. Beside an H, those must also match the metals that hold the electrons in our DFT code. If that leaves no O or no metal, the most changed one is added, which is that within 4 Å whose 1s level the defect moves most, up or down. In, Ga and Zn count as bonded to O within 2.65, 2.35 and 2.5 Å, and to H within 2.45, 2.2 and 2.25, and H to O within 1.3.", "film's_making": "The film is modelled by 8 cubic, periodic and stoichiometric cells of 154 atoms, with no surface and no hydrogen of their own. A learned potential cooled each from a melt, at 10 K/ps from 1,900 to 700 K, at no pressure. r²SCAN relaxed the cells to zero pressure, though a cube keeps a shear stress of about 1 GPa, and aged them: it put a vacancy (neutral, and +2) or a proton at each O, or a hydride beside each metal atom, relaxed, undid that and relaxed again, and kept any form that was over 0.04 eV lower with no O–O or metal–metal bond. A wider search can still find lower ones. A sputtered or ALD film isn't made so, and its structure may differ.", "known_errors": "An initial-state shift can have the wrong sign beside a defect: in our first 450 or so defects, r²SCAN's hole added 0.4 to 1.0 eV at a hydroxyl, and took 0.3 to 1.0 eV from a metal with trapped electrons, 0.2 ± 0.1 from a hydride's metal and 0.1 ± 0.2 from an O beside a vacancy. Beside a charged defect that was alone, with no free carriers, the shifts would be roughly 0.2 eV higher for each positive charge and lower for each negative one, which can be 100% of them, and that isn't added. The few drawn atoms leave the zero of the shifts with a hole unsure by about 0.04 eV, or 8% of a shift of 0.5 eV. In five defects' cells, a cutoff of 600 eV or four k-points moved r²SCAN's shifts by at most 0.01 eV, or 2% of their mean size. Between gases, such shifts were within about 5% of those of PySCF with all electrons, though each metal had only two or three gases. No larger cell was tried, and no second code has repeated a film.", "lab_check": "Against hydroxyls' measured O 1s shifts in eight crystalline hydroxides and oxyhydroxides, r²SCAN's were 14% (0.16 eV) off on average, mostly too small, which passes our bar of 25%. LAK's and HSE06's were 12% off. In amorphous InGaZnO₄, ZnGa₂O₄ and ZnAl₂O₄, seven separations of O 1s from a metal's line, less the same in that metal's own oxide, were 92% (0.23 eV) off in r²SCAN, which misses that bar, though the sources themselves scatter by 0.1 to 0.3 eV. The shifts of metal–metal bonds in GaSe and InSe had the right sign and were 33% too small, but are too few for a test. No shift at a vacancy or a hydride was checked.", "series": "XPS shifts: oxygen vacancies in amorphous In–Ga–Zn oxide (In:Ga:Zn = 1:3:6)", "cell": {"name": "cell 3, site 112", "atoms_with_no_defect": "In7 Ga21 Zn42 O84", "side_Å": 12.53, "film's_density_g/cm³": 5.44}, "charge": "0", "metals_about_the_vacant_site_in_the_perfect_film": "GaZn3", "atoms_within_4_Å_of_the_defect_or_described_below,_by_their_numbers_in_this_cell,_xyz_in_Å": "the vacant site: 0.00 0.00 0.00; Zn 42: 0.38 -0.90 1.05; Zn 54: 1.04 0.81 -0.88; Zn 68: -0.19 1.56 1.26; Ga 17: -1.28 -0.93 -1.91; O 104: -0.67 0.76 -2.27; O 149: -1.52 -1.60 1.44; Zn 29: -2.74 -0.11 0.98; O 118: 1.52 -2.40 0.67; O 109: 2.58 -0.19 -1.67; O 141: -1.77 1.01 2.32; O 86: -1.16 2.89 0.19; O 95: -2.87 -0.76 -1.06; O 83: -0.51 -2.55 -1.94; O 87: 0.69 -0.87 3.09; Zn 62: -1.83 2.27 -1.54; O 85: 1.18 2.70 -1.71; O 120: 0.81 2.16 2.80; Zn 34: 0.91 -3.64 -0.56; In 1: -1.41 -0.75 3.47; Zn 66: 1.75 0.70 3.51", "about_this_form": ["Ga 17 gains under 0.2 e of Bader charge in our DFT code's r²SCAN, or a tenth of the two trapped electrons, so it isn't counted as sharing them."], "atoms": [{"line": "O 1s of atom 104", "is": "the most changed O within 4 Å", "neighbours_(and_how_many_O_each_metal_has)": "Ga at 1.83 Å (3 O), Zn at 2.04 Å (4 O), Zn at 2.12 Å (4 O), Zn at 2.21 Å (3 O)", "from_the_defect_Å": 2.49, "in_the_perfect_film": "Ga at 1.90 Å (4 O), Zn at 1.99 Å (4 O), Zn at 2.05 Å (5 O), Zn at 2.21 Å (4 O)", "moved_from_there_Å": 0.16, "initial-state_shift_in_r²SCAN_eV": 0.62, "of_which_the_change_from_the_perfect_film_eV": 0.59, "shift_with_the_hole_eV": {"r²SCAN": 0.33, "LAK": 0.32, "HSE06": 0.32}}, {"line": "Zn 2p of atom 54", "is": "a metal with a share of the trapped electrons", "neighbours": "O at 2.00, 2.07 and 2.21 Å; nearest metal Zn at 2.58 Å", "from_the_defect_Å": 1.59, "in_the_perfect_film": "O at 1.93, 1.96, 1.99 and 2.21 Å; nearest metal Zn at 2.80 Å", "moved_from_there_Å": 0.47, "s_electrons_gained_in_r²SCAN": 0.06, "initial-state_shift_in_r²SCAN_eV": 0.74, "of_which_the_change_from_the_perfect_film_eV": 0.6, "shift_with_the_hole_eV": {"r²SCAN": 0.08, "LAK": 0.07, "HSE06": 0.03}}, {"line": "Ga 2p of atom 17", "is": "a metal that gains s electrons but holds little of the trapped ones", "neighbours": "O at 1.80, 1.81 and 1.83 Å; nearest metal Zn at 3.08 Å", "from_the_defect_Å": 2.48, "in_the_perfect_film": "O at 1.84, 1.87, 1.90 and 1.93 Å; nearest metal Zn at 2.81 Å", "moved_from_there_Å": 0.56, "s_electrons_gained_in_r²SCAN": 0.06, "initial-state_shift_in_r²SCAN_eV": 0.95, "of_which_the_change_from_the_perfect_film_eV": 0.83, "shift_with_the_hole_eV": {"r²SCAN": 0.69, "LAK": 0.71, "HSE06": 0.78}}], "other_atoms_within_4_Å": {"columns": "the atom (and its neighbours), its distance from the defect in Å, its initial-state shift in r²SCAN, and the change in that from the perfect film, in eV", "rows": ["Zn 42 (3 O, was 4 O) 1.43 0.55 0.77", "Zn 68 (3 O, was 4 O) 2.01 0.18 0.84", "O 149 (InZn3) 2.64 -0.23 0.03", "Zn 29 (4 O, was 5 O) 2.91 0.17 0.15", "O 118 (GaZn2) 2.92 -0.24 -0.16", "O 109 (GaZn2) 3.08 -0.38 -0.06", "O 141 (InZn3) 3.09 -0.77 -0.09", "O 86 (Zn4) 3.12 -0.24 0.01", "O 95 (InGa2Zn) 3.15 0.27 0.34", "O 83 (GaZn3) 3.24 0.47 0.33", "O 87 (InZn3) 3.28 -0.21 -0.41", "Zn 62 (4 O) 3.30 0.32 0.20", "O 85 (GaZn3) 3.41 -0.01 -0.03", "O 120 (Zn3) 3.63 -0.61 -0.12", "Zn 34 (4 O) 3.79 0.14 -0.02", "In 1 (6 O, was 5 O) 3.82 -0.44 -0.14", "Zn 66 (4 O, was 3 O) 3.98 -0.08 -0.36"]}, "initial-state_shifts_in_r²SCAN_of_the_cell's_83_O": {"mean_change_from_the_perfect_film_of_the_11_within_4_Å_eV": 0.04, "greatest_eV": {"here": 1.11, "at_the_same_sites_in_the_perfect_film": 1.12}, "number_over_+0.8_eV": {"here": 1, "at_the_same_sites_in_the_perfect_film": 1}}, "mean_seconds_for_one_hole_on_16_vCPUs,_with_the_last_two_starting_from_r²SCAN's_orbitals": {"the start in PBEsol": 175, "r²SCAN": 257, "LAK": 347, "HSE06": 2106}, "run_times": ["r²SCAN ground state, with core levels and field gradients, in VASP, 2 runs (153 to 154 atoms): 355 to 367 s each on 16 vCPUs (AMD EPYC, Intel Xeon).", "single points with a core hole in r²SCAN, then LAK, then HSE06, in VASP, 3 runs (153 atoms): 2,252 to 3,369 s each on 16 vCPUs (AMD EPYC, Intel Xeon).", "LAK ground state, with core levels and field gradients, in VASP (153 atoms): 760 s on 16 vCPUs (AMD EPYC).", "HSE06 ground state, with core levels and field gradients, in VASP (153 atoms): 2,499 s on 16 vCPUs (Intel Xeon)."]}